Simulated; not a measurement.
{"formula": "NaGe3P3", "space_group": "Pmc2_1", "property": "relaxed structure and ground state", "method": {"name": "optB88-vdW", "program": "VASP 6.6.1", "in_general": "The crystal is relaxed with density functional theory in VASP, a plane-wave PAW code, using optB88-vdW, a nonlocal van der Waals functional, with spin. DFT starts from a learned potential's guess (PET-MAD or PET-OMat) where that lies near the starting structure, and from the starting structure too where the guess goes far. A few collinear magnetic orders are tried wherever a moment survives, and the relaxation keeps the starting symmetry unless such an order lowers it. All this is at 0 K, for perfectly ordered crystals, without zero-point energy, spin–orbit coupling or a Hubbard U. VASP gives the energies, forces and stresses, and our own optimiser moves the atoms and the cell, with the stress corrected for the finite cutoff."}, "structure": {"cell": {"a": 3.664, "b": 8.36, "c": 10.454}, "sites": [["Na", "2a", 0, 0.1331, 0], ["Ge", "2a", 0, 0.2028, 0.2814], ["Ge", "2a", 0, 0.4997, 0.8522], ["Ge", "2b", 0.5, 0.3127, 0.5867], ["P", "2a", 0, 0.2627, 0.7234], ["P", "2b", 0.5, 0.1235, 0.4206], ["P", "2b", 0.5, 0.4313, 0.9921]], "relaxed_in": "optB88-vdW", "starting_structure": "a measured one from the Crystallography Open Database", "before_relaxation": {"space_group": "Pmc2_1", "cell": {"a": 3.628, "b": 8.407, "c": 10.332}, "sites": [["Na", "2a", 0, 0.13, 0], ["Ge", "2a", 0, 0.2058, 0.277], ["Ge", "2a", 0, 0.4969, 0.8549], ["Ge", "2b", 0.5, 0.3148, 0.588], ["P", "2a", 0, 0.2654, 0.7242], ["P", "2b", 0.5, 0.1288, 0.423], ["P", "2b", 0.5, 0.4323, 0.9948]]}}, "values": {"volume_Å3_per_atom": 22.88, "density_g_per_cm3": 3.46, "formation_energy_eV_per_atom": -0.205, "band_gap_eV": 1.07, "least_direct_gap_eV": 1.41, "magnetic_order": "none"}, "measured": ["Measured at 93 K: a = 3.628 Å, b = 8.407 Å and c = 10.332 Å (Feng et al., Dalton Transactions, 2011; COD 7017702). The relaxed volume is 1.6% larger. In the measured cell, the relaxed fractional coordinates put every atom within 0.06 Å of its measured place."], "notes_on_the_results": {"notes": ["Relaxed NaGe₃P₃: space group Pmc2_1, 14 atoms in the primitive cell, 22.88 Å³ per atom, 3.46 g/cm³", "Neighbours: Na has 5 P (2 at 2.94 and 3 at 3.09 Å) and 1 Ge at 3.00 Å. Ge1 has 2 P at 2.43 Å, 1 Ge at 2.59 Å and 1 Na at 3.00 Å. Ge2 has 3 P (1 at 2.40 and 2 at 2.41 Å) and 1 Ge at 2.59 Å [GeP₃, with angles of 98 and 99°]. Ge3 has 4 P (1 at 2.35 and 3 at 2.36 Å) [GeP₄ tetrahedron, angles 102 to 114°]. P1 has 3 Ge (2 at 2.36 and 1 at 2.40 Å) and 1 Na at 3.09 Å. P2 and P3 have 3 Ge at 2.35 to 2.43 Å and 2 Na at 2.94 to 3.09 Å. The shortest Na–Na distance is 3.66 Å.", "Formation energy: −0.205 eV per atom, from bcc Na (space group Im-3m), Ge (space group Fd-3m) and black P (space group Cmce; measured enthalpies usually start from red P or else from white P, which lies higher).", "Magnetism: no moments survive from a start with parallel spins.", "Band gap (optB88-vdW): 1.07 eV, indirect, from the zone-boundary point k = (0, 0.5, 0) to the zone-boundary point k = (0.5, 0, 0). The least direct gap is 1.41 eV, at a point near k = (0, 0, 0.41). Here k is in the reciprocal axes of the conventional cell."]}, "run_times": {"this_calculation": ["VASP, optB88-vdW single point, 2 runs (14 atoms): 39 s (16 k-points, spin-polarised, light settings) and 71 s (72 k-points) on 16 vCPUs (AMD EPYC).", "The learned potential PET-OMat, finite-difference Hessian to precondition DFT's relaxation (14 atoms): 8 s on 4 vCPUs (AMD EPYC).", "VASP, optB88-vdW relaxation (14 atoms, 16 k-points, 4 steps): 1.9 min on 16 vCPUs (AMD EPYC).", "VASP, optB88-vdW single point with band energies (14 atoms, 32 k-points, bands at 119 k-points): 3.3 min on 16 vCPUs (AMD EPYC).", "Together these used 1.9 vCPU-hours."]}}